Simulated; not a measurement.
{"formula": "Zr2RhIr3Si4", "space_group": "P-4m2", "property": "electric field gradients and quadrupole couplings", "method": {"name": "r²SCAN", "program": "dft", "known_error": "These runs use's own PAW data, which differ from the ground state's."}, "notes": ["The gradients are for atoms at rest. Vzz is the tensor's principal value of largest size. A coupling is the size of eQVzz/h, for the isotope's tabulated quadrupole moment Q (Stone, IAEA, INDC(NDS)-0833, 2021). A site's number counts its element's sites in the structure's order.", "Spin–orbit coupling is left out, which can move the gradients at and beside Ir. In our tests it moved some heavy elements' by next to nothing, and Bi's in Bi₂Se₃ by over half."], "caution": "Some of these results are doubtful; see the notes after them.", "structure": {"cell": {"a": 4.02, "c": 9.703}, "sites": [["Zr", "2g", 0, 0.5, 0.2535], ["Rh", "1a", 0, 0, 0], ["Ir", "1b", 0.5, 0.5, 0], ["Ir", "2g", 0, 0.5, 0.6295], ["Si", "1c", 0.5, 0.5, 0.5], ["Si", "1d", 0, 0, 0.5], ["Si", "2g", 0, 0.5, 0.8669]], "relaxed_in": "r²SCAN", "starting_structure": "a calculated one from the Alexandria database"}, "values": {"sites": {"Zr": {"Vzz_1e21_V_per_m2": 4.77, "asymmetry": 0.08, "isotope": "91Zr", "quadrupole_coupling_size_MHz": 20.3, "highest_NQR_line_MHz": 6.08}, "Rh": {"Vzz_1e21_V_per_m2": 0.4, "asymmetry": 0.0}, "Ir1": {"Vzz_1e21_V_per_m2": 0.75, "asymmetry": 0.0, "Vzz_axis": "along c", "isotope": "191Ir", "quadrupole_coupling_size_MHz": 14.9, "highest_NQR_line_MHz": 7.44}, "Ir2": {"Vzz_1e21_V_per_m2": 6.24, "asymmetry": 0.01, "Vzz_axis": "along c (towards a neighbouring Si)", "isotope": "191Ir", "quadrupole_coupling_size_MHz": 123, "highest_NQR_line_MHz": 61.5}, "Si1": {"Vzz_1e21_V_per_m2": -0.97, "asymmetry": 0.0}, "Si2": {"Vzz_1e21_V_per_m2": -0.83, "asymmetry": 0.0}, "Si3": {"Vzz_1e21_V_per_m2": -2.35, "asymmetry": 0.41}}}, "ground_state": {"method": "r²SCAN", "program": "dft", "energy_above_hull_meV_per_atom": 26, "magnetic_order": "none"}, "notes_on_the_results": {"notes": ["At Ir1, a coarser mesh of k-points changes the gradient by 8%.", "By Löwdin's projections in the DFT code, Ir1's d orbitals hold 8.08 electrons, and dxy + dx²−y² − (dxz + dyz)/2 − dz² is −0.12, with z along the axis of Vzz; Ir2's d orbitals hold 8.17 electrons, and dxy + dx²−y² − (dxz + dyz)/2 − dz² is −0.02, with z along the axis of Vzz. These counts move charge from anions to cations, so they compare only between sites with like neighbours, and to about 0.03 electron. A positive imbalance makes Vzz more positive, but uneven p orbitals, which aren't counted, often outweigh it.", "The gradient at Ir1 and Ir2 is less sure than the known error says.", "At Zr, Rh, Si1, Si2 and Si3, a coarser mesh of k-points may change the gradient by up to a quarter, or by 0.04 × 10²¹ V/m² where it is small."]}, "run_times": {"this_property": ["r²SCAN single point with electric field gradients (10 atoms, 2,400 k-points): 50 s on 4 vCPUs (Intel Xeon).", "r²SCAN single point with electric field gradients on a coarser k-mesh as a check (10 atoms, 1,210 k-points): 49 s on 4 vCPUs (Intel Xeon).", "r²SCAN single point (10 atoms, 576 k-points): 38 s on 4 vCPUs (AMD EPYC).", "Together these used 9.1 vCPU-minutes."]}}